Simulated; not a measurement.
{"formula": "Sm2O2(CN2)", "space_group": "P-3m1", "property": "point defect", "of": {"defect": "N vacancy"}, "method": {"name": "HSE06 supercell at one k-point, with the atoms held where r²SCAN left them after a search in PBEsol, and corrected for its size", "program": "VASP 6.6.1, with our DFT code for the band gap and the permittivities, and pydefect 0.10.1 for the correction", "known_error": "Seven anion vacancies' levels were 0.5 eV from measured ones on average."}, "notes": ["Charges from +3 to −3 were calculated, in a supercell of 63 atoms whose images lie 10.6 Å apart. There, at one mean-value k-point, away from Γ, VASP relaxed 13 defect structures with PBEsol, and then, with r²SCAN, the best at each charge that the defect held. A relaxation stops, often at its first step in the second functional, once it is predicted to gain under 4 meV more in the first or 8 meV in the second, and that gain is counted. One that runs out of steps may have up to 50 meV left. The size correction (after Kumagai and Oba) uses a static permittivity of 10.5 to 12.1 by axis.", "Each charge's spin was chosen at a k-point that splits degenerate levels, and in PBEsol unless another came close there, so a higher one may be the true one.", "The remaining notes are on the crystal's structure and ground state.", "Sm is calculated as trivalent, with its 4f electrons held in the core, so their moment and levels are left out. Its PAW file is pslibrary's, regenerated with an added f projector that was set by agreement with VASP.", "Sm's empty 4f level may really lie below the conduction band, and narrow the gap.", "The gap in r²SCAN is usually too narrow, unless a real 4f level lies inside it."], "caution": "Some of these results are doubtful; see the notes after them.", "structure": {"cell": {"a": 3.828, "c": 8.269}, "sites": [["Sm", "2d", "1/3", "2/3", 0.3207], ["C", "1a", 0, 0, 0], ["O", "2d", "1/3", "2/3", 0.6031], ["N", "2c", 0, 0, 0.1485]], "relaxed_in": "r²SCAN", "starting_structure": "a calculated one from the Materials Project"}, "values": {"host_band_gap_eV": 5.05, "stable_charges": [1, 0, -1, -2, -3], "further_charges_may_be_stable": true, "transition_levels": [{"charges": "+1/0", "above_valence_band_eV": 4.2, "below_conduction_band_eV": 0.85}, {"charges": "0/-1", "above_valence_band_eV": 4.67, "below_conduction_band_eV": 0.37}, {"charges": "-1/-2", "above_valence_band_eV": 4.82, "below_conduction_band_eV": 0.23}, {"charges": "-2/-3", "above_valence_band_eV": 4.92, "below_conduction_band_eV": 0.13}]}, "ground_state": {"method": "r²SCAN", "program": "our DFT code", "energy_above_hull_meV_per_atom": 0, "magnetic_order_without_4f_moments": "none"}, "notes_on_the_results": {"notes": ["VASP then ran HSE06 on five of the defect's structures and on the perfect cell, with the atoms held. Those are the states that were stable in r²SCAN or might become so, and the hybrid hasn't tested any other charge. The valence-band top is the perfect cell's highest level, moved by r²SCAN's step from its k-point to the true top, and the gap of 5.0 eV is HSE06's by our DFT code. The 4f electrons of Sm are held in the core, so any band edge, level or trapping that they would bring is left out.", "As the Fermi level rises through the gap, the defect's charge goes from +1 to 0, then −1, then −2, then −3. (+1/0) lies 4.20 eV above the valence-band top and 0.85 eV below the conduction-band bottom. (0/−1) lies 4.67 eV above the valence-band top and 0.37 eV below the conduction-band bottom. (−1/−2) lies 4.82 eV above the valence-band top and 0.23 eV below the conduction-band bottom. (−2/−3) lies 4.92 eV above the valence-band top and 0.13 eV below the conduction-band bottom.", "Counting from the valence-band top, the study from r²SCAN's energies, in the same gap, has (+1/0) at 4.06 eV; (0/−1) at 4.56 eV; (−1/−2) at 4.74 eV; (−2/−3) at 4.87 eV.", "At a charge of +1, its nearest C (at first 1.23 Å away) moves about 0.4 Å inwards. At a charge of 0, with one unpaired electron and 81% of the atoms' spin on one N, one C and three Sm, its nearest C (at first 1.23 Å away) moves about 0.1 Å inwards. At a charge of −1, with two unpaired electrons and 65% of the atoms' spin on one N, one C and one Sm, its nearest C (at first 1.23 Å away) moves about 0.1 Å inwards. At a charge of −2, with one unpaired electron and 72% of the atoms' spin on one C, one N and one Sm, its nearest C (at first 1.23 Å away) moves about 0.05 Å outwards. At a charge of −3, its nearest C (at first 1.23 Å away) moves about 0.15 Å outwards.", "That near the conduction-band bottom, and at so high a charge, (−1/−2) and (−2/−3) may not lie in the gap at all, given the error of the correction for the cell's size.", "The study in r²SCAN has these doubts, which the hybrid hasn't tested. With the Fermi level at the valence-band top, O on N's site and a distant vacancy of O together cost 2.6 eV less, so there this vacancy may turn into such a pair.", "In r²SCAN another spin lay about as low at a charge of −1. The hybrid wasn't run with that spin, so such a charge may be more stable than it seems here.", "The charges −1 and −2 are stable by 0.08 eV at most, which is within this method's error, so they may not all be stable. HSE06 often makes so wide a gap too narrow, by a few tenths of an eV or, in the widest, by over 2 eV, so levels may lie further from one edge or both than is given, and one just inside the true gap may be missed."]}, "run_times": {"this_property": ["Our DFT code, r²SCAN single point (7 atoms, 108 k-points): 4 s on 4 vCPUs (Intel Xeon).", "Our DFT code, HSE06 single point with band energies (7 atoms, 75 k-points, bands at 2 k-points): 15 s on 16 vCPUs (Intel Xeon).", "Our DFT code, r²SCAN single point with band energies (7 atoms, 243 k-points, bands at 4 k-points): 6 s on 4 vCPUs (Intel Xeon).", "Our DFT code, r²SCAN DFPT Γ-point phonons, permittivity and Born charges with their ground state (7 atoms, 108 k-points, 144-point k-mesh for the field's response in a reduced basis, 400-point k-mesh for the sum of the electric susceptibility): 2.1 min on 4 vCPUs (AMD EPYC).", "pydefect, finite-size charge corrections, 20 runs: 2 to 4 s each on 4 vCPUs, summing to 47 s.", "Its runs, timed or not, include those on the perfect crystal, and the semilocal search for the defect's structures."]}}